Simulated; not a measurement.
{"formula": "PdCrO2", "space_group": "R-3m", "property": "the elastic constants, and the bulk, shear and Young's moduli", "method": {"name": "small strains, starting from the crystal as relaxed in AM05", "program": "VASP 6.6.1", "run_in": "AM05", "as_run": ["VASP strained the relaxed crystal, in AM05."], "by_quantity": ["bulk modulus: AM05, Hill's mean"], "in_general": "The cell is strained slightly along each independent direction, its atoms are relaxed, and the elastic constants are read from the stresses, in the ground state's own method and magnetic order. The moduli are Hill's means for a dense polycrystal at 0 K. They say how a perfect crystal gives at first, and nothing of when it yields or breaks. Our DFT code, VASP or ABINIT gives the forces and stresses, and our own scripts fit the constants to them. Outside our DFT code they also relax the atoms, and they correct VASP's stress for its cutoff.", "caveats": ["The ground state's runs didn't search the filling of the open d or f shell, so a state of lower energy, perhaps with a gap, may have been missed."]}, "notes": ["VASP strained the relaxed crystal, in AM05."], "structure": {"cell": {"a": 2.857, "c": 18.246}, "sites": [["Pd", "3a", 0, 0, 0], ["Cr", "3b", 0, 0, 0.5], ["O", "6c", 0, 0, 0.1096]], "relaxed_in": "AM05", "starting_structure": "a calculated one from the Materials Project"}, "values": {"bulk_modulus_in_GPa": 177, "shear_modulus_in_GPa": 62, "Young's_modulus_in_GPa": 168}, "notes_on_the_results": {"notes": ["Elastic constants in GPa (atoms relaxed under strains of about 2%, x along a and y in the plane of a and b, averaged over magnetic domains): C₁₁ = 208, C₁₂ = 101, C₁₃ = 158, C₃₃ = 540, C₄₄ = 52.8, C₁₄ = −8.5.", "A polycrystal, by Hill's mean: bulk modulus 177 GPa, shear modulus 62.5 GPa, Young's modulus 168 GPa, Poisson's ratio 0.34."]}, "run_times": {"this_calculation": ["The learned potential PET-OMat, finite-difference Hessian to precondition DFT's relaxation, 9 runs (16 atoms): 10 to 12 s each on 4 vCPUs (AMD EPYC), summing to 97 s.", "VASP, AM05 relaxation in a fixed cell for the elastic constants, 9 runs (16 atoms, 1,100 k-points, spin-polarised): from 40 min (3 steps) to 5.4 h (5 steps) on 32 vCPUs, summing to 25 h.", "Together these used 785 vCPU-hours."]}}